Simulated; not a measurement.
{"formula": "Y5Co2Te", "space_group": "I4/mcm", "property": "Bader charges", "method": {"name": "r²SCAN, with Bader's analysis of the density", "program": "our DFT code", "known_error": "In our tests on over 100 crystals, our DFT code's and VASP's mean charges of an element differed by 0.01 e in the median, and by about 0.3 e at most, in perchlorates, where our DFT code's match a calculation with all the electrons."}, "notes": ["Sites are numbered by element in the order of the structure's list, and are given only where an element's atoms differ by 0.05 e or more.", "A range is over the atoms of one site, which the magnetic order or its distortion makes unlike.", "A Bader charge is not an oxidation state: in a salt it's usually smaller, and in an alloy it also counts how the atoms share the space.", "Our own script averages the atoms' charges, and gives any maximum of the density on a bond between two like atoms of a non-metal or metalloid to those atoms.", "Electrons between the atoms, as in an electride, count as an atom's unless the density has a maximum there.", "The values leave out spin–orbit coupling.", "The remaining notes are on the crystal's structure and ground state.", "r²SCAN can give a metal moments that are too large, or that the real one lacks, and can choose the wrong order."], "caution": "The crystal's structure or ground state is in some doubt; see the notes after the results.", "structure": {"cell": {"a": 7.725, "c": 13.258}, "sites": [["Y", "4c", 0, 0, 0], ["Y", "16l", 0.1527, 0.6527, 0.1354], ["Co", "8h", 0.3619, 0.8619, 0], ["Te", "4a", 0, 0, 0.25]], "relaxed_in": "r²SCAN", "starting_structure": "a calculated one from the Alexandria database"}, "values": {"mean_charges_e": {"Y": 1.25, "Co": -2.24, "Te": -1.77}, "charges_of_unlike_sites_e": {"Y1": 1.29, "Y2": {"from": 1.2, "to": 1.28}}, "mean_basin_volumes_Å3": {"Y": 19.6, "Co": 29.8, "Te": 40.2}}, "ground_state": {"method": "r²SCAN", "program": "our DFT code", "energy_above_hull_meV_per_atom": 55, "magnetic_order": "antiferromagnetic"}, "notes_on_the_results": {"notes": ["The remaining notes are on the crystal's structure and ground state.", "In its magnetic order, a distortion shifts atoms by up to 0.01 Å, which is averaged out in the structure that is given."]}, "run_times": {"this_property": ["Our DFT code, r²SCAN single point with Bader charges (32 atoms, 128 k-points, spin-polarised): 3.2 min on 16 vCPUs (Intel Xeon)."]}}